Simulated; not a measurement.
{"material": "amorphous Ga₀.₆Hf₀.₄O₁.₂₄N₀.₃₁ on GaN", "family": "amorphous insulators on GaN and silicon carbide", "design": {"channel": "GaN", "host": "Ga", "guest": "Hf", "share": 0.4, "nitrogen": 0.2}, "what": "one periodic stack of amorphous Ga₀.₆Hf₀.₄O₁.₂₄N₀.₃₁ and GaN(0001), with two interfaces", "formula": "Ga148Hf19H18N136O65", "method": "Quenched from the melt with the learned potential PET-MAD, and partly relaxed in r²SCAN with the channel's inner planes held. The barriers use this stack's line-up, HSE06 edges for the channel, and dielectric-dependent PBE0 edges for the vibrating glass. The channel is two mirrored halves, whose backs are capped with hydrogen and face each other across a gap.", "check_against_measurements": {"summary": "Barriers for holes were compared with 18 photoemission values from three groups, mostly of simple oxides on GaN. A change of insulator within one group's values was 0.63 eV off, against 1.03 eV for predicting no change, but among the metal oxides alone it was hardly better than predicting no change. Barriers for electrons failed the same check (1.6 eV off, no better than no change), and oxynitrides, the interface's own dipole and the other properties are unchecked.", "properties": {"barrier for holes": {"bar": "missed, with an error in a change of 0.63 eV, where 0.5 was allowed and predicting no change gives 1.03", "least_change_taken_as_resolved": "0.65 eV"}}, "failed": {"barrier for electrons": "an error in a change of 1.63 eV, against a bar of 0.50 and 1.60 for predicting no change"}}, "known_limit": "Against 12 measured cases on GaN and SiC, ten of this method's conduction edges were within about 0.8 eV, as often high as low. MgO's was about 3 eV too low, and that of an oxide of Al and Ti 1.5 eV too high. So a change in the barrier for electrons between insulators was no better than predicting none.", "caveats": ["By our own rule, a cell is partly crystallised if its cations' strongest Bragg peak is over half a perfect crystal's. Glassy ones have 0.15 to 0.4 of it, and some lie between.", "The hybrid's gaps of these glasses can miss those of real films by about 2 eV either way. Silica's is 9.9 eV against a measured 8.9 (Afanas'ev and Stesmans, 2000), and MgO's barriers on GaN are 2.3 eV for holes and 0.1 for electrons, against a measured 1.2 and 2.8 (Supardan and colleagues, 2019)."], "against_photoemission": "This very pair wasn't compared. In the check's Ga₂O₃ on GaN, the insulator's conduction edge over the channel's valence edge is 0.38 eV below one group's measured value, and the barrier for holes is within 0.1 eV of one group's measured value. Nitrogen moves the valence edge, and this design may miss by another amount.", "quench_ps": 13.8, "partly_crystallised": false, "strongest_bragg_peak_of_the_cations": 0.42, "barriers_ev": {"electrons": 0.705, "holes": 0.77}, "r2scan_gap_at_one_k_point_ev": 2.22, "largest_force_left_ev_angstrom": 0.322, "structure_from_learned_potential": {"lattice_angstrom": [[9.567, 5.524, 0.0], [-9.567, 5.524, 0.0], [0.0, 0.0, 45.957]], "sites_fractional": [["Ga", 0.9998, 0.4977, 0.6109], ["Ga", 0.1641, 0.8301, 0.6095], ["Ga", 0.9995, 0.9992, 0.6111], ["Ga", 0.1611, 0.3304, 0.6115], ["Ga", 0.3353, 0.6677, 0.6094], ["Ga", 0.3281, 0.162, 0.6102], ["Ga", 0.4965, 0.4944, 0.609], ["Ga", 0.6662, 0.8327, 0.6078], ["Ga", 0.494, 0.9964, 0.6133], ["Ga", 0.6617, 0.3258, 0.6123], ["Ga", 0.831, 0.6611, 0.6102], ["Ga", 0.8292, 0.1614, 0.6085], ["N", 0.1657, 0.6641, 0.5961], ["N", 0.3305, 0.998, 0.5966], ["N", 0.1649, 0.1658, 0.5968], ["N", 0.33, 0.497, 0.5972], ["N", 0.5001, 0.8348, 0.5962], ["N", 0.4963, 0.3273, 0.5967], ["N", 0.6644, 0.6631, 0.5962], ["N", 0.834, 0.9967, 0.5955], ["N", 0.6605, 0.161, 0.5967], ["N", 0.8298, 0.4938, 0.597], ["N", 0.9965, 0.8304, 0.5973], ["N", 0.9965, 0.3305, 0.5964], ["Ga", 0.1662, 0.6661, 0.5538], ["Ga", 0.3338, 1.0, 0.5542], ["Ga", 0.1666, 0.1667, 0.5542], ["Ga", 0.3325, 0.4993, 0.5542], ["Ga", 0.4999, 0.8345, 0.5539], ["Ga", 0.4999, 0.332, 0.5541], ["Ga", 0.6667, 0.6661, 0.5537], ["Ga", 0.8341, 0.9999, 0.5534], ["Ga", 0.6651, 0.1658, 0.5544], ["Ga", 0.8328, 0.4986, 0.5544], ["Ga", 0.9995, 0.8332, 0.5543], ["Ga", 0.9999, 0.3333, 0.554], ["N", 0.0, 0.5, 0.5401], ["N", 0.1667, 0.8333, 0.5401], ["N", 0.0, 0.0, 0.5401], ["N", 0.1667, 0.3333, 0.5401], ["N", 0.3333, 0.6667, 0.5401], ["N", 0.3333, 0.1667, 0.5401], ["N", 0.5, 0.5, 0.5401], ["N", 0.6667, 0.8333, 0.5401], ["N", 0.5, 0.0, 0.5401], ["N", 0.6667, 0.3333, 0.5401], ["N", 0.8333, 0.6667, 0.5401], ["N", 0.8333, 0.1667, 0.5401], ["Ga", 0.0, 0.5, 0.4975], ["Ga", 0.1667, 0.8333, 0.4975], ["Ga", 0.0, 0.0, 0.4975], ["Ga", 0.1667, 0.3333, 0.4975], ["Ga", 0.3333, 0.6667, 0.4975], ["Ga", 0.3333, 0.1667, 0.4975], ["Ga", 0.5, 0.5, 0.4975], ["Ga", 0.6667, 0.8333, 0.4975], ["Ga", 0.5, 0.0, 0.4975], ["Ga", 0.6667, 0.3333, 0.4975], ["Ga", 0.8333, 0.6667, 0.4975], ["Ga", 0.8333, 0.1667, 0.4975], ["N", 0.1667, 0.6667, 0.4836], ["N", 0.3333, 1.0, 0.4836], ["N", 0.1667, 0.1667, 0.4836], ["N", 0.3333, 0.5, 0.4836], ["N", 0.5, 0.8333, 0.4836], ["N", 0.5, 0.3333, 0.4836], ["N", 0.6667, 0.6667, 0.4836], ["N", 0.8333, 1.0, 0.4836], ["N", 0.6667, 0.1667, 0.4836], ["N", 0.8333, 0.5, 0.4836], ["N", 0.0, 0.8333, 0.4836], ["N", 1.0, 0.3333, 0.4836], ["Ga", 0.1667, 0.6667, 0.441], ["Ga", 0.3333, 1.0, 0.441], ["Ga", 0.1667, 0.1667, 0.441], ["Ga", 0.3333, 0.5, 0.441], ["Ga", 0.5, 0.8333, 0.441], ["Ga", 0.5, 0.3333, 0.441], ["Ga", 0.6667, 0.6667, 0.441], ["Ga", 0.8333, 1.0, 0.441], ["Ga", 0.6667, 0.1667, 0.441], ["Ga", 0.8333, 0.5, 0.441], ["Ga", 0.0, 0.8333, 0.441], ["Ga", 1.0, 0.3333, 0.441], ["N", 0.0, 0.5, 0.427], ["N", 0.1667, 0.8333, 0.427], ["N", 0.0, 0.0, 0.427], ["N", 0.1667, 0.3333, 0.427], ["N", 0.3333, 0.6667, 0.427], ["N", 0.3333, 0.1667, 0.427], ["N", 0.5, 0.5, 0.427], ["N", 0.6667, 0.8333, 0.427], ["N", 0.5, 0.0, 0.427], ["N", 0.6667, 0.3333, 0.427], ["N", 0.8333, 0.6667, 0.427], ["N", 0.8333, 0.1667, 0.427], ["Ga", 0.0, 0.5, 0.3845], ["Ga", 0.1667, 0.8333, 0.3845], ["Ga", 0.0, 0.0, 0.3845], ["Ga", 0.1667, 0.3333, 0.3845], ["Ga", 0.3333, 0.6667, 0.3845], ["Ga", 0.3333, 0.1667, 0.3845], ["Ga", 0.5, 0.5, 0.3845], ["Ga", 0.6667, 0.8333, 0.3845], ["Ga", 0.5, 0.0, 0.3845], ["Ga", 0.6667, 0.3333, 0.3845], ["Ga", 0.8333, 0.6667, 0.3845], ["Ga", 0.8333, 0.1667, 0.3845], ["N", 0.1667, 0.6667, 0.3705], ["N", 0.3333, 1.0, 0.3705], ["N", 0.1667, 0.1667, 0.3705], ["N", 0.3333, 0.5, 0.3705], ["N", 0.5, 0.8333, 0.3705], ["N", 0.5, 0.3333, 0.3705], ["N", 0.6667, 0.6667, 0.3705], ["N", 0.8333, 1.0, 0.3705], ["N", 0.6667, 0.1667, 0.3705], ["N", 0.8333, 0.5, 0.3705], ["N", 0.0, 0.8333, 0.3705], ["N", 1.0, 0.3333, 0.3705], ["H", 0.3333, 1.0, 0.3483], ["H", 0.1667, 0.1667, 0.3483], ["H", 0.3333, 0.5, 0.3483], ["H", 0.5, 0.8333, 0.3483], ["H", 0.6667, 0.6667, 0.3483], ["H", 0.6667, 0.1667, 0.3483], ["H", 0.8333, 0.5, 0.3483], ["H", 0.0, 0.8333, 0.3483], ["H", 1.0, 0.3333, 0.3483], ["Ga", 0.9939, 0.5004, 0.0021], ["Ga", 0.166, 0.8368, 0.9984], ["Ga", 0.9966, 0.9999, 0.9998], ["Ga", 0.1654, 0.3341, 0.0025], ["Ga", 0.3269, 0.6673, 0.0], ["Ga", 0.3289, 0.167, 0.9979], ["Ga", 0.4968, 0.4996, 0.0007], ["Ga", 0.6634, 0.8331, 0.001], ["Ga", 0.4959, 0.9993, 0.0015], ["Ga", 0.667, 0.3327, 0.0006], ["Ga", 0.8298, 0.6679, 0.0006], ["Ga", 0.834, 0.1693, 1.0], ["N", 0.162, 0.6694, 0.0141], ["N", 0.3307, 0.0033, 0.0137], ["N", 0.1631, 0.165, 0.0139], ["N", 0.3326, 0.5029, 0.0146], ["N", 0.4961, 0.8314, 0.0144], ["N", 0.4974, 0.3315, 0.0129], ["N", 0.663, 0.6669, 0.0144], ["N", 0.8305, 0.0006, 0.0137], ["N", 0.6657, 0.1665, 0.0139], ["N", 0.8287, 0.5018, 0.0148], ["N", 0.9985, 0.8336, 0.0132], ["N", 0.9975, 0.3337, 0.0148], ["Ga", 0.1666, 0.6678, 0.0565], ["Ga", 0.3326, 0.0006, 0.0562], ["Ga", 0.1665, 0.1659, 0.0564], ["Ga", 0.3337, 0.501, 0.0569], ["Ga", 0.4995, 0.8327, 0.0567], ["Ga", 0.4992, 0.3325, 0.056], ["Ga", 0.6663, 0.6666, 0.0568], ["Ga", 0.8333, 0.0003, 0.0564], ["Ga", 0.6669, 0.1667, 0.0566], ["Ga", 0.8327, 0.5004, 0.057], ["Ga", 0.0005, 0.8334, 0.0561], ["Ga", 0.9994, 0.333, 0.057], ["N", 0.0, 0.5, 0.0704], ["N", 0.1667, 0.8333, 0.0704], ["N", 0.0, 0.0, 0.0704], ["N", 0.1667, 0.3333, 0.0704], ["N", 0.3333, 0.6667, 0.0704], ["N", 0.3333, 0.1667, 0.0704], ["N", 0.5, 0.5, 0.0704], ["N", 0.6667, 0.8333, 0.0704], ["N", 0.5, 0.0, 0.0704], ["N", 0.6667, 0.3333, 0.0704], ["N", 0.8333, 0.6667, 0.0704], ["N", 0.8333, 0.1667, 0.0704], ["Ga", 0.0, 0.5, 0.113], ["Ga", 0.1667, 0.8333, 0.113], ["Ga", 0.0, 0.0, 0.113], ["Ga", 0.1667, 0.3333, 0.113], ["Ga", 0.3333, 0.6667, 0.113], ["Ga", 0.3333, 0.1667, 0.113], ["Ga", 0.5, 0.5, 0.113], ["Ga", 0.6667, 0.8333, 0.113], ["Ga", 0.5, 0.0, 0.113], ["Ga", 0.6667, 0.3333, 0.113], ["Ga", 0.8333, 0.6667, 0.113], ["Ga", 0.8333, 0.1667, 0.113], ["N", 0.1667, 0.6667, 0.127], ["N", 0.3333, 1.0, 0.127], ["N", 0.1667, 0.1667, 0.127], ["N", 0.3333, 0.5, 0.127], ["N", 0.5, 0.8333, 0.127], ["N", 0.5, 0.3333, 0.127], ["N", 0.6667, 0.6667, 0.127], ["N", 0.8333, 1.0, 0.127], ["N", 0.6667, 0.1667, 0.127], ["N", 0.8333, 0.5, 0.127], ["N", 0.0, 0.8333, 0.127], ["N", 1.0, 0.3333, 0.127], ["Ga", 0.1667, 0.6667, 0.1695], ["Ga", 0.3333, 1.0, 0.1695], ["Ga", 0.1667, 0.1667, 0.1695], ["Ga", 0.3333, 0.5, 0.1695], ["Ga", 0.5, 0.8333, 0.1695], ["Ga", 0.5, 0.3333, 0.1695], ["Ga", 0.6667, 0.6667, 0.1695], ["Ga", 0.8333, 1.0, 0.1695], ["Ga", 0.6667, 0.1667, 0.1695], ["Ga", 0.8333, 0.5, 0.1695], ["Ga", 0.0, 0.8333, 0.1695], ["Ga", 1.0, 0.3333, 0.1695], ["N", 0.0, 0.5, 0.1835], ["N", 0.1667, 0.8333, 0.1835], ["N", 0.0, 0.0, 0.1835], ["N", 0.1667, 0.3333, 0.1835], ["N", 0.3333, 0.6667, 0.1835], ["N", 0.3333, 0.1667, 0.1835], ["N", 0.5, 0.5, 0.1835], ["N", 0.6667, 0.8333, 0.1835], ["N", 0.5, 0.0, 0.1835], ["N", 0.6667, 0.3333, 0.1835], ["N", 0.8333, 0.6667, 0.1835], ["N", 0.8333, 0.1667, 0.1835], ["Ga", 0.0, 0.5, 0.2261], ["Ga", 0.1667, 0.8333, 0.2261], ["Ga", 0.0, 0.0, 0.2261], ["Ga", 0.1667, 0.3333, 0.2261], ["Ga", 0.3333, 0.6667, 0.2261], ["Ga", 0.3333, 0.1667, 0.2261], ["Ga", 0.5, 0.5, 0.2261], ["Ga", 0.6667, 0.8333, 0.2261], ["Ga", 0.5, 0.0, 0.2261], ["Ga", 0.6667, 0.3333, 0.2261], ["Ga", 0.8333, 0.6667, 0.2261], ["Ga", 0.8333, 0.1667, 0.2261], ["N", 0.1667, 0.6667, 0.24], ["N", 0.3333, 1.0, 0.24], ["N", 0.1667, 0.1667, 0.24], ["N", 0.3333, 0.5, 0.24], ["N", 0.5, 0.8333, 0.24], ["N", 0.5, 0.3333, 0.24], ["N", 0.6667, 0.6667, 0.24], ["N", 0.8333, 1.0, 0.24], ["N", 0.6667, 0.1667, 0.24], ["N", 0.8333, 0.5, 0.24], ["N", 0.0, 0.8333, 0.24], ["N", 1.0, 0.3333, 0.24], ["H", 0.3333, 1.0, 0.2622], ["H", 0.1667, 0.1667, 0.2622], ["H", 0.3333, 0.5, 0.2622], ["H", 0.5, 0.8333, 0.2622], ["H", 0.6667, 0.6667, 0.2622], ["H", 0.6667, 0.1667, 0.2622], ["H", 0.8333, 0.5, 0.2622], ["H", 0.0, 0.8333, 0.2622], ["H", 1.0, 0.3333, 0.2622], ["N", 0.4828, 0.6191, 0.8017], ["O", 0.8149, 0.1984, 0.8582], ["O", 0.3054, 0.1746, 0.9576], ["O", 0.0036, 0.1801, 0.6959], ["O", 0.6447, 0.6471, 0.9132], ["O", 0.0105, 0.8367, 0.9151], ["Ga", 0.9805, 0.1673, 0.922], ["Hf", 0.6607, 0.0164, 0.9358], ["O", 0.674, 0.7929, 0.8555], ["Ga", 0.4303, 0.7014, 0.7694], ["Ga", 0.8509, 0.3571, 0.9331], ["O", 0.1596, 0.0232, 0.7009], ["Ga", 0.6434, 0.9927, 0.7356], ["O", 0.6136, 0.8262, 0.7533], ["O", 0.4969, 0.0032, 0.7482], ["N", 0.0634, 0.7907, 0.7543], ["Ga", 0.1831, 0.0083, 0.9317], ["O", 0.4859, 0.4849, 0.854], ["O", 0.1715, 0.5162, 0.6988], ["O", 0.1917, 0.867, 0.9582], ["Ga", 0.8958, 0.5824, 0.8356], ["O", 0.6954, 0.3526, 0.9603], ["N", 0.8114, 0.9956, 0.9102], ["Ga", 0.67, 0.6963, 0.8236], ["N", 0.7244, 0.6327, 0.7576], ["O", 0.7922, 0.8202, 0.6993], ["N", 0.3358, 0.4898, 0.9114], ["O", 0.8066, 0.1107, 0.7568], ["O", 0.6626, 0.8327, 0.9592], ["Ga", 0.7578, 0.7979, 0.7389], ["O", 0.9841, 0.4849, 0.9622], ["Hf", 0.9009, 0.0414, 0.7897], ["O", 0.1722, 0.3503, 0.9625], ["O", 0.314, 0.154, 0.6527], ["O", 0.8581, 0.8339, 0.8068], ["Ga", 0.0238, 0.3532, 0.6771], ["O", 0.9643, 0.0516, 0.8556], ["Hf", 0.8339, 0.4786, 0.674], ["O", 0.7109, 0.3174, 0.7468], ["O", 0.8125, 0.6391, 0.6508], ["O", 0.8105, 0.132, 0.6481], ["Hf", 0.1035, 0.6469, 0.7321], ["O", 0.8008, 0.314, 0.8083], ["Ga", 0.3469, 0.4661, 0.8278], ["Ga", 0.5125, 0.8398, 0.6714], ["O", 0.1421, 0.3162, 0.6514], ["O", 0.5166, 0.3731, 0.7487], ["O", 0.4926, 0.8384, 0.9169], ["Ga", 0.5053, 0.5024, 0.7708], ["O", 0.0885, 0.0701, 0.8022], ["Hf", 0.6567, 0.6584, 0.6724], ["N", 0.6501, 0.3104, 0.654], ["Ga", 0.715, 0.4834, 0.7355], ["O", 0.1589, 0.6422, 0.9044], ["Ga", 0.0089, 0.6746, 0.898], ["Ga", 0.1566, 0.176, 0.6761], ["O", 0.2765, 0.0942, 0.7599], ["Ga", 0.1709, 0.784, 0.7883], ["Hf", 0.8466, 0.0105, 0.6775], ["Ga", 0.1584, 0.1965, 0.87], ["O", 0.909, 0.5711, 0.7132], ["O", 0.8397, 0.3079, 0.6905], ["Ga", 0.1664, 0.4801, 0.8888], ["N", 0.3084, 0.664, 0.9583], ["Ga", 0.2838, 0.314, 0.9368], ["N", 0.1785, 0.3824, 0.853], ["Hf", 0.6723, 0.4901, 0.9366], ["O", 0.1753, 0.8277, 0.6496], ["Ga", 0.1418, 0.4947, 0.9459], ["Hf", 0.4771, 0.6671, 0.9366], ["Hf", 0.9715, 0.33, 0.8355], ["Hf", 0.4826, 0.3188, 0.6765], ["Ga", 0.1843, 0.6632, 0.6663], ["O", 0.9808, 0.9847, 0.9595], ["N", 0.7243, 0.5564, 0.8218], ["O", 0.5547, 0.0231, 0.8635], ["N", 0.0144, 0.354, 0.9153], ["Hf", 0.0577, 0.9273, 0.8397], ["O", 0.5096, 0.4866, 0.6494], ["O", 0.4034, 0.3461, 0.8068], ["N", 0.2427, 0.1091, 0.8519], ["N", 0.4833, 0.9925, 0.6553], ["Hf", 0.4827, 0.1702, 0.7497], ["O", 0.4939, 0.6688, 0.6925], ["Ga", 0.3349, 0.5079, 0.7072], ["O", 0.8422, 0.5142, 0.9131], ["O", 0.032, 0.4693, 0.7526], ["Hf", 0.6357, 0.1366, 0.8259], ["O", 0.4998, 0.1524, 0.7969], ["O", 0.9863, 0.499, 0.8519], ["O", 0.0015, 0.0169, 0.6512], ["O", 0.274, 0.721, 0.7669], ["O", 0.6681, 0.1837, 0.9145], ["O", 0.454, 0.1577, 0.7034], ["O", 0.3203, 0.339, 0.6951], ["O", 0.6684, 0.827, 0.6491], ["Hf", 0.8692, 0.3084, 0.7674], ["Hf", 0.8435, 0.8393, 0.933], ["Ga", 0.1078, 0.9709, 0.7401], ["O", 0.3353, 0.9952, 0.9121], ["Ga", 0.5654, 0.3958, 0.8315], ["N", 0.015, 0.5091, 0.6526], ["O", 0.5752, 0.2596, 0.8515], ["O", 0.9934, 0.2553, 0.796], ["O", 0.3836, 0.5398, 0.7467], ["N", 0.1485, 0.1627, 0.912], ["Ga", 0.4879, 0.4902, 0.8921], ["Ga", 0.3322, 0.8445, 0.9385], ["Ga", 0.6688, 0.1496, 0.6706], ["O", 0.9305, 0.9559, 0.7509], ["O", 0.499, 0.5007, 0.9597], ["O", 0.5205, 0.3498, 0.9072], ["O", 0.8035, 0.67, 0.9602], ["O", 0.9854, 0.6334, 0.7996], ["N", 0.2078, 0.9099, 0.8167], ["N", 0.6603, 0.9933, 0.6955], ["Ga", 0.8912, 0.7119, 0.7802], ["O", 0.2395, 0.7868, 0.7002], ["O", 0.3489, 0.6929, 0.6497], ["Hf", 0.7623, 0.9891, 0.8645], ["O", 0.977, 0.7367, 0.8619], ["Hf", 0.3005, 0.976, 0.6792], ["Hf", 0.5035, 0.1414, 0.889], ["Hf", 0.295, 0.1177, 0.8064], ["O", 0.8289, 0.168, 0.959], ["O", 0.4953, 0.9821, 0.9617], ["O", 0.7318, 0.0178, 0.8162], ["O", 0.6511, 0.4914, 0.697]]}, "structure_after_r2scan": {"lattice_angstrom": [[9.567, 5.524, 0.0], [-9.567, 5.524, 0.0], [0.0, 0.0, 45.957]], "sites_fractional": [["Ga", 0.0055, 0.4994, 0.611], ["Ga", 0.1687, 0.8315, 0.6096], ["Ga", 0.004, 0.0001, 0.6111], ["Ga", 0.1652, 0.3308, 0.6117], ["Ga", 0.3399, 0.6689, 0.6095], ["Ga", 0.3326, 0.163, 0.6104], ["Ga", 0.501, 0.4952, 0.6096], ["Ga", 0.6711, 0.833, 0.608], ["Ga", 0.4991, 0.9972, 0.6134], ["Ga", 0.6665, 0.3267, 0.6124], ["Ga", 0.8354, 0.6618, 0.6103], ["Ga", 0.8332, 0.1613, 0.6086], ["N", 0.1706, 0.6658, 0.596], ["N", 0.3351, 0.9992, 0.5967], ["N", 0.1693, 0.1667, 0.5968], ["N", 0.3342, 0.4977, 0.5974], ["N", 0.505, 0.8355, 0.5962], ["N", 0.5004, 0.3283, 0.5968], ["N", 0.6684, 0.6632, 0.5964], ["N", 0.8382, 0.9971, 0.5954], ["N", 0.6651, 0.1618, 0.5967], ["N", 0.8347, 0.495, 0.5971], ["N", 0.0007, 0.8312, 0.5972], ["N", 0.0006, 0.3311, 0.5966], ["Ga", 0.1668, 0.6663, 0.5539], ["Ga", 0.3343, 0.0003, 0.5543], ["Ga", 0.1671, 0.1669, 0.5543], ["Ga", 0.333, 0.4994, 0.5544], ["Ga", 0.5006, 0.8347, 0.554], ["Ga", 0.5003, 0.3322, 0.5543], ["Ga", 0.6671, 0.6661, 0.5538], ["Ga", 0.8344, 0.9999, 0.5535], ["Ga", 0.6656, 0.1659, 0.5545], ["Ga", 0.8333, 0.4987, 0.5545], ["Ga", 0.9999, 0.8333, 0.5544], ["Ga", 0.0003, 0.3335, 0.5542], ["N", 0.0, 0.5, 0.5401], ["N", 0.1667, 0.8333, 0.5401], ["N", 0.0, 0.0, 0.5401], ["N", 0.1667, 0.3333, 0.5401], ["N", 0.3333, 0.6667, 0.5401], ["N", 0.3333, 0.1667, 0.5401], ["N", 0.5, 0.5, 0.5401], ["N", 0.6667, 0.8333, 0.5401], ["N", 0.5, 0.0, 0.5401], ["N", 0.6667, 0.3333, 0.5401], ["N", 0.8333, 0.6667, 0.5401], ["N", 0.8333, 0.1667, 0.5401], ["Ga", 0.0, 0.5, 0.4975], ["Ga", 0.1667, 0.8333, 0.4975], ["Ga", 0.0, 0.0, 0.4975], ["Ga", 0.1667, 0.3333, 0.4975], ["Ga", 0.3333, 0.6667, 0.4975], ["Ga", 0.3333, 0.1667, 0.4975], ["Ga", 0.5, 0.5, 0.4975], ["Ga", 0.6667, 0.8333, 0.4975], ["Ga", 0.5, 0.0, 0.4975], ["Ga", 0.6667, 0.3333, 0.4975], ["Ga", 0.8333, 0.6667, 0.4975], ["Ga", 0.8333, 0.1667, 0.4975], ["N", 0.1667, 0.6667, 0.4836], ["N", 0.3333, 1.0, 0.4836], ["N", 0.1667, 0.1667, 0.4836], ["N", 0.3333, 0.5, 0.4836], ["N", 0.5, 0.8333, 0.4836], ["N", 0.5, 0.3333, 0.4836], ["N", 0.6667, 0.6667, 0.4836], ["N", 0.8333, 1.0, 0.4836], ["N", 0.6667, 0.1667, 0.4836], ["N", 0.8333, 0.5, 0.4836], ["N", 0.0, 0.8333, 0.4836], ["N", 1.0, 0.3333, 0.4836], ["Ga", 0.1667, 0.6667, 0.441], ["Ga", 0.3333, 1.0, 0.441], ["Ga", 0.1667, 0.1667, 0.441], ["Ga", 0.3333, 0.5, 0.441], ["Ga", 0.5, 0.8333, 0.441], ["Ga", 0.5, 0.3333, 0.441], ["Ga", 0.6667, 0.6667, 0.441], ["Ga", 0.8333, 1.0, 0.441], ["Ga", 0.6667, 0.1667, 0.441], ["Ga", 0.8333, 0.5, 0.441], ["Ga", 0.0, 0.8333, 0.441], ["Ga", 1.0, 0.3333, 0.441], ["N", 0.0, 0.5, 0.427], ["N", 0.1667, 0.8333, 0.427], ["N", 0.0, 0.0, 0.427], ["N", 0.1667, 0.3333, 0.427], ["N", 0.3333, 0.6667, 0.427], ["N", 0.3333, 0.1667, 0.427], ["N", 0.5, 0.5, 0.427], ["N", 0.6667, 0.8333, 0.427], ["N", 0.5, 0.0, 0.427], ["N", 0.6667, 0.3333, 0.427], ["N", 0.8333, 0.6667, 0.427], ["N", 0.8333, 0.1667, 0.427], ["Ga", 0.0, 0.5, 0.3845], ["Ga", 0.1667, 0.8333, 0.3845], ["Ga", 0.0, 0.0, 0.3845], ["Ga", 0.1667, 0.3333, 0.3845], ["Ga", 0.3333, 0.6667, 0.3845], ["Ga", 0.3333, 0.1667, 0.3845], ["Ga", 0.5, 0.5, 0.3845], ["Ga", 0.6667, 0.8333, 0.3845], ["Ga", 0.5, 0.0, 0.3845], ["Ga", 0.6667, 0.3333, 0.3845], ["Ga", 0.8333, 0.6667, 0.3845], ["Ga", 0.8333, 0.1667, 0.3845], ["N", 0.1667, 0.6667, 0.3705], ["N", 0.3333, 1.0, 0.3705], ["N", 0.1667, 0.1667, 0.3705], ["N", 0.3333, 0.5, 0.3705], ["N", 0.5, 0.8333, 0.3705], ["N", 0.5, 0.3333, 0.3705], ["N", 0.6667, 0.6667, 0.3705], ["N", 0.8333, 1.0, 0.3705], ["N", 0.6667, 0.1667, 0.3705], ["N", 0.8333, 0.5, 0.3705], ["N", 0.0, 0.8333, 0.3705], ["N", 1.0, 0.3333, 0.3705], ["H", 0.3333, 1.0, 0.3483], ["H", 0.1667, 0.1667, 0.3483], ["H", 0.3333, 0.5, 0.3483], ["H", 0.5, 0.8333, 0.3483], ["H", 0.6667, 0.6667, 0.3483], ["H", 0.6667, 0.1667, 0.3483], ["H", 0.8333, 0.5, 0.3483], ["H", 0.0, 0.8333, 0.3483], ["H", 1.0, 0.3333, 0.3483], ["Ga", 0.998, 0.5035, 0.002], ["Ga", 0.1654, 0.8376, 0.9989], ["Ga", 0.9988, 0.0029, 0.0001], ["Ga", 0.1678, 0.3359, 0.0011], ["Ga", 0.3296, 0.671, 0.0001], ["Ga", 0.3306, 0.1675, 0.9985], ["Ga", 0.497, 0.5019, 0.0003], ["Ga", 0.6645, 0.836, 0.0007], ["Ga", 0.4959, 0.0003, 0.0002], ["Ga", 0.668, 0.3355, 0.9998], ["Ga", 0.8304, 0.6695, 0.0003], ["Ga", 0.8325, 0.1727, 0.9985], ["N", 0.1642, 0.6718, 0.0145], ["N", 0.3317, 0.0036, 0.0138], ["N", 0.1653, 0.1679, 0.014], ["N", 0.3329, 0.5046, 0.0145], ["N", 0.4984, 0.8349, 0.0144], ["N", 0.4992, 0.3343, 0.0128], ["N", 0.6637, 0.6689, 0.0143], ["N", 0.8318, 0.0051, 0.0131], ["N", 0.665, 0.1684, 0.0134], ["N", 0.8311, 0.5036, 0.0144], ["N", 0.998, 0.8351, 0.0135], ["N", 0.9989, 0.3343, 0.014], ["Ga", 0.1668, 0.668, 0.0565], ["Ga", 0.3331, 0.0006, 0.0561], ["Ga", 0.1667, 0.1667, 0.0563], ["Ga", 0.3336, 0.501, 0.0566], ["Ga", 0.4997, 0.8333, 0.0565], ["Ga", 0.4997, 0.333, 0.0558], ["Ga", 0.6661, 0.6668, 0.0565], ["Ga", 0.8333, 0.0011, 0.056], ["Ga", 0.6666, 0.1667, 0.0561], ["Ga", 0.8328, 0.5006, 0.0566], ["Ga", 0.0001, 0.8333, 0.0561], ["Ga", 0.9996, 0.3328, 0.0564], ["N", 0.0, 0.5, 0.0704], ["N", 0.1667, 0.8333, 0.0704], ["N", 0.0, 0.0, 0.0704], ["N", 0.1667, 0.3333, 0.0704], ["N", 0.3333, 0.6667, 0.0704], ["N", 0.3333, 0.1667, 0.0704], ["N", 0.5, 0.5, 0.0704], ["N", 0.6667, 0.8333, 0.0704], ["N", 0.5, 0.0, 0.0704], ["N", 0.6667, 0.3333, 0.0704], ["N", 0.8333, 0.6667, 0.0704], ["N", 0.8333, 0.1667, 0.0704], ["Ga", 0.0, 0.5, 0.113], ["Ga", 0.1667, 0.8333, 0.113], ["Ga", 0.0, 0.0, 0.113], ["Ga", 0.1667, 0.3333, 0.113], ["Ga", 0.3333, 0.6667, 0.113], ["Ga", 0.3333, 0.1667, 0.113], ["Ga", 0.5, 0.5, 0.113], ["Ga", 0.6667, 0.8333, 0.113], ["Ga", 0.5, 0.0, 0.113], ["Ga", 0.6667, 0.3333, 0.113], ["Ga", 0.8333, 0.6667, 0.113], ["Ga", 0.8333, 0.1667, 0.113], ["N", 0.1667, 0.6667, 0.127], ["N", 0.3333, 1.0, 0.127], ["N", 0.1667, 0.1667, 0.127], ["N", 0.3333, 0.5, 0.127], ["N", 0.5, 0.8333, 0.127], ["N", 0.5, 0.3333, 0.127], ["N", 0.6667, 0.6667, 0.127], ["N", 0.8333, 1.0, 0.127], ["N", 0.6667, 0.1667, 0.127], ["N", 0.8333, 0.5, 0.127], ["N", 0.0, 0.8333, 0.127], ["N", 1.0, 0.3333, 0.127], ["Ga", 0.1667, 0.6667, 0.1695], ["Ga", 0.3333, 1.0, 0.1695], ["Ga", 0.1667, 0.1667, 0.1695], ["Ga", 0.3333, 0.5, 0.1695], ["Ga", 0.5, 0.8333, 0.1695], ["Ga", 0.5, 0.3333, 0.1695], ["Ga", 0.6667, 0.6667, 0.1695], ["Ga", 0.8333, 1.0, 0.1695], ["Ga", 0.6667, 0.1667, 0.1695], ["Ga", 0.8333, 0.5, 0.1695], ["Ga", 0.0, 0.8333, 0.1695], ["Ga", 1.0, 0.3333, 0.1695], ["N", 0.0, 0.5, 0.1835], ["N", 0.1667, 0.8333, 0.1835], ["N", 0.0, 0.0, 0.1835], ["N", 0.1667, 0.3333, 0.1835], ["N", 0.3333, 0.6667, 0.1835], ["N", 0.3333, 0.1667, 0.1835], ["N", 0.5, 0.5, 0.1835], ["N", 0.6667, 0.8333, 0.1835], ["N", 0.5, 0.0, 0.1835], ["N", 0.6667, 0.3333, 0.1835], ["N", 0.8333, 0.6667, 0.1835], ["N", 0.8333, 0.1667, 0.1835], ["Ga", 0.0, 0.5, 0.2261], ["Ga", 0.1667, 0.8333, 0.2261], ["Ga", 0.0, 0.0, 0.2261], ["Ga", 0.1667, 0.3333, 0.2261], ["Ga", 0.3333, 0.6667, 0.2261], ["Ga", 0.3333, 0.1667, 0.2261], ["Ga", 0.5, 0.5, 0.2261], ["Ga", 0.6667, 0.8333, 0.2261], ["Ga", 0.5, 0.0, 0.2261], ["Ga", 0.6667, 0.3333, 0.2261], ["Ga", 0.8333, 0.6667, 0.2261], ["Ga", 0.8333, 0.1667, 0.2261], ["N", 0.1667, 0.6667, 0.24], ["N", 0.3333, 1.0, 0.24], ["N", 0.1667, 0.1667, 0.24], ["N", 0.3333, 0.5, 0.24], ["N", 0.5, 0.8333, 0.24], ["N", 0.5, 0.3333, 0.24], ["N", 0.6667, 0.6667, 0.24], ["N", 0.8333, 1.0, 0.24], ["N", 0.6667, 0.1667, 0.24], ["N", 0.8333, 0.5, 0.24], ["N", 0.0, 0.8333, 0.24], ["N", 1.0, 0.3333, 0.24], ["H", 0.3333, 1.0, 0.2622], ["H", 0.1667, 0.1667, 0.2622], ["H", 0.3333, 0.5, 0.2622], ["H", 0.5, 0.8333, 0.2622], ["H", 0.6667, 0.6667, 0.2622], ["H", 0.6667, 0.1667, 0.2622], ["H", 0.8333, 0.5, 0.2622], ["H", 0.0, 0.8333, 0.2622], ["H", 1.0, 0.3333, 0.2622], ["N", 0.5029, 0.6177, 0.8016], ["O", 0.8126, 0.1866, 0.8596], ["O", 0.3097, 0.1705, 0.9585], ["O", 0.0131, 0.1799, 0.6963], ["O", 0.6507, 0.6594, 0.9136], ["O", 0.0035, 0.8446, 0.9147], ["Ga", 0.9969, 0.1814, 0.9203], ["Hf", 0.6505, 0.0349, 0.9323], ["O", 0.6952, 0.7944, 0.8568], ["Ga", 0.447, 0.7013, 0.7701], ["Ga", 0.8672, 0.3736, 0.9352], ["O", 0.1709, 0.0228, 0.7015], ["Ga", 0.6607, 0.9911, 0.7359], ["O", 0.6318, 0.8251, 0.7537], ["O", 0.5128, 0.0017, 0.7478], ["N", 0.073, 0.7841, 0.7557], ["Ga", 0.1784, 0.0104, 0.9334], ["O", 0.5138, 0.4971, 0.8535], ["O", 0.182, 0.5166, 0.6993], ["O", 0.1799, 0.8622, 0.959], ["Ga", 0.9244, 0.5791, 0.8379], ["O", 0.6988, 0.3609, 0.9596], ["N", 0.8223, 0.0104, 0.9109], ["Ga", 0.6885, 0.6956, 0.8251], ["N", 0.7408, 0.6307, 0.758], ["O", 0.8038, 0.8205, 0.6999], ["N", 0.3399, 0.5197, 0.9087], ["O", 0.8218, 0.1098, 0.7576], ["O", 0.6648, 0.8369, 0.9595], ["Ga", 0.7784, 0.7985, 0.7399], ["O", 0.0009, 0.4962, 0.9623], ["Hf", 0.9197, 0.0402, 0.7904], ["O", 0.1846, 0.3532, 0.961], ["O", 0.3229, 0.1556, 0.6529], ["O", 0.8784, 0.8357, 0.808], ["Ga", 0.034, 0.3543, 0.6777], ["O", 0.9922, 0.0615, 0.8561], ["Hf", 0.8438, 0.4797, 0.674], ["O", 0.7276, 0.3157, 0.7478], ["O", 0.8207, 0.6387, 0.6508], ["O", 0.8167, 0.1289, 0.648], ["Hf", 0.1164, 0.6449, 0.7328], ["O", 0.8245, 0.3195, 0.8102], ["Ga", 0.3658, 0.4638, 0.8276], ["Ga", 0.5226, 0.8409, 0.6715], ["O", 0.1491, 0.3156, 0.6516], ["O", 0.5316, 0.372, 0.7488], ["O", 0.4999, 0.8478, 0.9143], ["Ga", 0.5301, 0.5105, 0.7698], ["O", 0.1105, 0.0754, 0.8044], ["Hf", 0.6666, 0.6591, 0.6732], ["N", 0.6587, 0.3112, 0.654], ["Ga", 0.7318, 0.4817, 0.7358], ["O", 0.1672, 0.6649, 0.9085], ["Ga", 0.0141, 0.6887, 0.9015], ["Ga", 0.1661, 0.1767, 0.6767], ["O", 0.2923, 0.0896, 0.76], ["Ga", 0.1871, 0.7835, 0.7889], ["Hf", 0.8565, 0.0105, 0.6777], ["Ga", 0.1883, 0.2061, 0.8707], ["O", 0.9202, 0.5683, 0.7136], ["O", 0.8495, 0.3081, 0.6899], ["Ga", 0.1713, 0.4922, 0.8864], ["N", 0.3141, 0.671, 0.9588], ["Ga", 0.314, 0.3216, 0.9365], ["N", 0.1973, 0.3786, 0.8524], ["Hf", 0.6701, 0.4946, 0.9355], ["O", 0.1842, 0.8305, 0.6495], ["Ga", 0.1571, 0.4991, 0.9447], ["Hf", 0.4824, 0.6859, 0.9355], ["Hf", 0.9805, 0.3138, 0.8368], ["Hf", 0.4924, 0.3197, 0.677], ["Ga", 0.1933, 0.6651, 0.6665], ["O", 0.9881, 0.9898, 0.9599], ["N", 0.7547, 0.5624, 0.8218], ["O", 0.5113, 0.0034, 0.8559], ["N", 0.0231, 0.3654, 0.9143], ["Hf", 0.0832, 0.9289, 0.8408], ["O", 0.5199, 0.4869, 0.6498], ["O", 0.4224, 0.3421, 0.8087], ["N", 0.2751, 0.1099, 0.8552], ["N", 0.4925, 0.9929, 0.6553], ["Hf", 0.501, 0.1699, 0.7492], ["O", 0.5025, 0.6678, 0.6924], ["Ga", 0.3453, 0.5083, 0.7079], ["O", 0.8457, 0.5207, 0.9133], ["O", 0.0444, 0.4676, 0.7531], ["Hf", 0.6449, 0.1343, 0.8267], ["O", 0.5183, 0.1539, 0.7958], ["O", 0.0199, 0.4948, 0.854], ["O", 0.0095, 0.0167, 0.6511], ["O", 0.29, 0.72, 0.7671], ["O", 0.6221, 0.1633, 0.909], ["O", 0.4671, 0.1575, 0.7031], ["O", 0.3295, 0.3392, 0.6954], ["O", 0.6774, 0.8254, 0.6492], ["Hf", 0.8864, 0.3073, 0.7691], ["Hf", 0.8399, 0.8475, 0.9342], ["Ga", 0.1209, 0.9641, 0.7407], ["O", 0.3112, 0.9757, 0.9114], ["Ga", 0.5907, 0.4024, 0.8317], ["N", 0.0255, 0.5116, 0.6526], ["O", 0.5957, 0.265, 0.8517], ["O", 0.0112, 0.2538, 0.7968], ["O", 0.4013, 0.5419, 0.7467], ["N", 0.1644, 0.1738, 0.9122], ["Ga", 0.4907, 0.515, 0.891], ["Ga", 0.3102, 0.8315, 0.9366], ["Ga", 0.6771, 0.1492, 0.6708], ["O", 0.9492, 0.9576, 0.7515], ["O", 0.4937, 0.4999, 0.9593], ["O", 0.4915, 0.3644, 0.9107], ["O", 0.8002, 0.6711, 0.9603], ["O", 0.0101, 0.6316, 0.8017], ["N", 0.227, 0.9129, 0.8171], ["N", 0.6705, 0.993, 0.6956], ["Ga", 0.8973, 0.6958, 0.7841], ["O", 0.2481, 0.7872, 0.7003], ["O", 0.3571, 0.6948, 0.6497], ["Hf", 0.7933, 0.9916, 0.865], ["O", 0.0007, 0.738, 0.8623], ["Hf", 0.3096, 0.9753, 0.6792], ["Hf", 0.4548, 0.1088, 0.8812], ["Hf", 0.3141, 0.1198, 0.8052], ["O", 0.8183, 0.1866, 0.9575], ["O", 0.4896, 0.98, 0.9606], ["O", 0.7555, 0.0211, 0.8169], ["O", 0.6624, 0.4916, 0.6974]]}, "definitions": "The barrier for holes is the channel's valence edge less the insulator's, and that for electrons is the insulator's conduction edge less the channel's. By our own rule, the glass's valence edge passes over one filled level for every 20 anions, which in oxides usually puts it 0.2 to 0.7 eV under the highest, and with nitrogen can put it further. Its conduction edge passes over up to as many empty levels that are spread over fewer than ten atoms.", "run_times": ["r²SCAN and HSE06 on the channel's crystal (4 atoms): 11 s on 16 vCPUs (Intel Xeon).", "melt, quench and vibrations of the glass with PET-MAD, 6 runs (115 atoms): 1,397 to 2,280 s each on 4 vCPUs (AMD EPYC, Intel Xeon).", "r²SCAN relaxation of the glass in the DFT code, 6 runs (115 atoms): 350 to 626 s each on 16 vCPUs (Intel Xeon).", "levels of the glass in the DFT code, once with HSE06 and twice with dielectric-dependent PBE0, 6 runs (115 atoms): 727 to 950 s each on 16 vCPUs (Intel Xeon).", "melt and quench of the insulator on the channel with PET-MAD, 10 runs (296 atoms): 914 to 2,823 s each on 16 vCPUs (AMD EPYC, Intel Xeon).", "r²SCAN relaxation of the stack in the DFT code, 10 runs (386 atoms): 538 to 1,418 s each on 16 vCPUs (Intel Xeon)."]}